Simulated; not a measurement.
{"formula": "Y3Al5O12", "space_group": "Ia-3d", "property": "a dopant's or impurity's charge states, levels and formation energy", "of": {"defect": "Ru on Y's site"}, "series": ["Guests on Y's site in Y3Al5O12 (Ia-3d)", "Ru on Y's site in different crystals"], "results": {"r²SCAN": {"method": {"name": "r²SCAN supercell at one k-point, searched from several starting structures in PBEsol, corrected for its size, and set against HSE06's band edges, with the energies of the states that are stable or nearly so from a larger supercell of 160 atoms", "program": "VASP 6.6.1 for the supercells and the alignment of the band edges, and our DFT code for the host's permittivities, gap in HSE06 and competing phases, with our own scripts for the search, the relaxations and the size correction", "known_error": "As it's run here, against 33 measured levels of 4d and 5d metals on a site (21 in Si or Ge), this method was 0.18 eV off on average, or 14% of the gap (35% at worst), and mostly too high, where guessing mid-gap is 26% off. Any that it didn't find in the gap (5) count as at its edge. That passed our mark. The tests of the method as it's run here weren't blind: the calculation, and our rules for which values count, were refined after results on those cases had been seen, though nothing was fitted to them. Formation energies were checked only for 8 interstitial 3d metals in Si, and were 0.43 eV (16%) from measured ones on average, and mostly too low.", "formation_energies": "They are VASP's, all lowered by 0.09 eV, which is our DFT code's difference from it on single points at a charge of 0, each with its own elements. That is because VASP's PAW files here are lighter. At a charge of +3 the shifted energy still lies about 0.11 eV above our DFT code's."}, "values": {"host_band_gap_in_HSE06_eV": 6.25, "stable_charges": [3, 2, 1, 0, -1, -2, -3], "transition_levels": [{"charges": "+3/+2", "above_valence_band_eV": 0.34, "below_conduction_band_eV": 5.91}, {"charges": "+2/+1", "above_valence_band_eV": 1.35, "below_conduction_band_eV": 4.9}, {"charges": "+1/0", "above_valence_band_eV": 2.53, "below_conduction_band_eV": 3.72}, {"charges": "0/-1", "above_valence_band_eV": 3.72, "below_conduction_band_eV": 2.53}, {"charges": "-1/-2", "above_valence_band_eV": 5.47, "below_conduction_band_eV": 0.78}, {"charges": "-2/-3", "above_valence_band_eV": 6.03, "below_conduction_band_eV": 0.23}], "formation_energy_with_fermi_level_at_valence_band_top_eV": {"+3": -2.02, "+2": -1.68, "+1": -0.32, "0": 2.21, "-1": 5.93, "-2": 11.4, "-3": 17.43}, "formation_energy_with_fermi_level_in_mid_gap_eV": 2.21, "growth_for_these_energies": {"favours_the_defect": "most", "chemical_potentials_from_elements_at_0_K_eV": {"Ru": 0.0, "Y": -7.39}, "in_equilibrium_with": ["elemental Ru", "solid RuO₂ from the Materials Project", "solid Al₂O₃ from the Materials Project"]}, "unpaired_electrons": {"+3": null, "+2": 1, "+1": null, "0": null, "-1": 4, "-2": 1, "-3": 0}, "capture_of_a_carrier": {"charge_before": 1, "captures": "electron", "zero_phonon_line_eV": 3.72, "relaxation_energy_eV": 1.24, "mean_phonon_energy_meV": 63, "huang_rhys_factor": 19.7, "classical_barrier_to_nonradiative_capture_eV": 1.24, "emission_peak_if_radiative_eV": 2.48, "emission_width_at_300_K_eV": 0.72}}, "bader_charges": {"method": "Bader's partition of r²SCAN's density in our DFT code, on VASP's structures and spins, in units of e. They are usually much smaller than formal charges.", "by_the_cell's_charge": {"+3": {"atom_that_it_replaces": 2.25, "nearest_neighbours": [{"element": "O", "count": 6, "mean_charge": -1.31, "in_the_perfect_crystal": -1.64}]}, "+2": {"guest": 1.95, "atom_that_it_replaces": 2.25, "nearest_neighbours": [{"element": "O", "count": 8, "mean_charge": -1.42, "in_the_perfect_crystal": -1.64}]}, "+1": {"guest": 1.74, "atom_that_it_replaces": 2.25, "nearest_neighbours": [{"element": "O", "count": 6, "mean_charge": -1.45, "in_the_perfect_crystal": -1.64}]}, "0": {"guest": 1.5, "atom_that_it_replaces": 2.25, "nearest_neighbours": [{"element": "O", "count": 6, "mean_charge": -1.52, "in_the_perfect_crystal": -1.64}]}, "−1": {"guest": 1.27, "atom_that_it_replaces": 2.25, "nearest_neighbours": [{"element": "O", "count": 8, "mean_charge": -1.62, "in_the_perfect_crystal": -1.64}]}, "−2": {"guest": 0.66, "atom_that_it_replaces": 2.25, "nearest_neighbours": [{"element": "O", "count": 4, "mean_charge": -1.57, "in_the_perfect_crystal": -1.64}]}, "−3": {"guest": 0.24, "atom_that_it_replaces": 2.25, "nearest_neighbours": [{"element": "O", "count": 4, "mean_charge": -1.61, "in_the_perfect_crystal": -1.64}]}}}, "second_code": {"method": "Our DFT code repeated the stable states in r²SCAN as single points on VASP's structures and spins, with its own PAW files and its own energies of the elements. It then searched each for a lower electronic state, with the spin free and the atoms held. The structures, the band edges, any change in a larger supercell and any hydrogen-like estimate are taken from the first calculation, so those aren't checked.", "levels_above_valence_band": {"(+3/+2)": {"VASP_eV": 0.34, "dft_eV": 0.4, "difference_as_percent_of_the_gap": 0.9}, "(+2/+1)": {"VASP_eV": 1.35, "dft_eV": 1.41, "difference_as_percent_of_the_gap": 1.0}, "(+1/0)": {"VASP_eV": 2.53, "dft_eV": 2.52, "difference_as_percent_of_the_gap": -0.1}, "(0/−1)": {"VASP_eV": 3.72, "dft_eV": 3.74, "difference_as_percent_of_the_gap": 0.3}, "(−1/−2)": {"VASP_eV": 5.47, "dft_eV": 5.44, "difference_as_percent_of_the_gap": -0.5}, "(−2/−3)": {"VASP_eV": 6.03, "dft_eV": 6.03, "difference_as_percent_of_the_gap": 0.0}}, "formation_energy_from_the_elements_in_mid_gap": {"VASP_eV": 9.68, "dft_eV": 9.59, "difference_as_percent": -0.9}, "search_by_charge": {"+3": "It found no state more than 0.05 eV lower.", "+2": "It found no state more than 0.05 eV lower.", "+1": "It found no state more than 0.05 eV lower.", "0": "It found no state more than 0.05 eV lower.", "−1": "It found no state more than 0.05 eV lower.", "−2": "It found no state more than 0.05 eV lower.", "−3": "It found no state more than 0.05 eV lower."}}, "g0w0": {"method": "Our DFT code ran G₀W₀ from r²SCAN, without spin–orbit coupling, on the host's own cell, with a k-mesh of 2×2×2, and on the defect's closed shells, with the supercell's 80 sites and one k-point. A closed shell's quasiparticle gives the level with the atoms held, and our own code corrects that for the cell's size, taking its charge as a point. VASP's energy of the relaxation that follows is added where an electron leaves, and subtracted where one arrives. A level that takes several electrons at once is the mean of its steps. These levels weren't converged in the cell's size or checked against measurements, and a d or f level can depend strongly on the functional from which G₀W₀ starts.", "host's_gap_eV": 7.38, "levels": {"(+2/+1)": {"r²SCAN's_level_as_percent_of_HSE06's_gap": 22, "G₀W₀'s_level_above_its_valence_band_eV": 1.76, "as_percent_of_its_gap": 24, "steps": [{"from_charge": 1, "to_charge": 2, "G₀W₀'s_level_with_the_atoms_held_eV": 1.09, "r²SCAN's_relaxation_energy_eV": 0.65, "change_in_a_larger_supercell_eV": 0.03}]}, "(+1/0)": {"r²SCAN's_level_as_percent_of_HSE06's_gap": 40, "G₀W₀'s_level_above_its_valence_band_eV": 2.95, "as_percent_of_its_gap": 40, "steps": [{"from_charge": 1, "to_charge": 0, "G₀W₀'s_level_with_the_atoms_held_eV": 4.15, "r²SCAN's_relaxation_energy_eV": 1.24, "change_in_a_larger_supercell_eV": 0.04}]}, "(−2/−3)": {"r²SCAN's_level_as_percent_of_HSE06's_gap": 96, "doubt": "Our DFT code warned of this quasiparticle, or it mixes several of r²SCAN's orbitals.", "G₀W₀'s_level_above_its_valence_band_eV": 6.74, "as_percent_of_its_gap": 91, "steps": [{"from_charge": -3, "to_charge": -2, "G₀W₀'s_level_with_the_atoms_held_eV": 5.88, "change_in_a_larger_supercell_eV": -0.05}]}}}}, "HSE06": {"method": {"name": "HSE06 supercell at one k-point, with the atoms relaxed from where r²SCAN left them after a search in PBEsol, and also from where the other hybrid did, and corrected for its size, with r²SCAN's changes of energy in a larger supercell of 160 atoms", "program": "Our DFT code, after the semilocal runs in VASP 6.6.1, with our own scripts for the search, the relaxations and the size correction", "known_error": "As it's run here, against 33 measured levels of 4d and 5d metals on a site (21 in Si or Ge), this method was 0.12 eV off on average, or 10% of the gap (32% at worst), and mostly too high, where guessing mid-gap is 26% off. Any that it didn't find in the gap (6) count as at its edge. That passed our mark. The tests of the method as it's run here weren't blind: the calculation, and our rules for which values count, were refined after results on those cases had been seen, though nothing was fitted to them."}, "values": {"host_band_gap_eV": 6.28, "stable_charges": [2, 1, 0, -1, -2, -3], "transition_levels": [{"charges": "+2/+1", "above_valence_band_eV": 0.98, "below_conduction_band_eV": 5.31}, {"charges": "+1/0", "above_valence_band_eV": 2.3, "below_conduction_band_eV": 3.98}, {"charges": "0/-1", "above_valence_band_eV": 3.58, "below_conduction_band_eV": 2.7}, {"charges": "-1/-2", "above_valence_band_eV": 5.39, "below_conduction_band_eV": 0.9}, {"charges": "-2/-3", "above_valence_band_eV": 6.09, "below_conduction_band_eV": 0.2}], "capture_of_a_carrier": {"charge_before": 1, "captures": "electron", "zero_phonon_line_eV": 3.98, "relaxation_energy_eV": 0.98, "mean_phonon_energy_meV": 79, "huang_rhys_factor": 12.4, "classical_barrier_to_nonradiative_capture_eV": 2.31, "emission_peak_if_radiative_eV": 3.01, "emission_width_at_300_K_eV": 0.68}}}, "DD-RSH-CAM": {"method": {"name": "DD-RSH-CAM supercell at one k-point, with the atoms relaxed from where r²SCAN left them after a search in PBEsol, and also from where the other hybrid did, and corrected for its size, with r²SCAN's changes of energy in a larger supercell of 160 atoms", "program": "Our DFT code, after the semilocal runs in VASP 6.6.1, with our own scripts for the search, the relaxations and the size correction", "known_error": "As it's run here, against 31 measured levels of 4d and 5d metals on a site (21 in Si or Ge), this method was 0.17 eV off on average, or 13% of the gap (32% at worst), and mostly too high, where guessing mid-gap is 25% off. Any that it didn't find in the gap (6) count as at its edge. That passed our mark. It gave no value for 2 more. The tests of the method as it's run here weren't blind: the calculation, and our rules for which values count, were refined after results on those cases had been seen, though nothing was fitted to them."}, "values": {"host_band_gap_eV": 8.08, "stable_charges": [3, 2, 1, 0, -1, -2, -3], "further_charges_may_be_stable": true, "transition_levels": [{"charges": "+3/+2", "above_valence_band_eV": 0.79, "below_conduction_band_eV": 7.29}, {"charges": "+2/+1", "above_valence_band_eV": 1.62, "below_conduction_band_eV": 6.46}, {"charges": "+1/0", "above_valence_band_eV": 3.15, "below_conduction_band_eV": 4.93}, {"charges": "0/-1", "above_valence_band_eV": 4.22, "below_conduction_band_eV": 3.85}, {"charges": "-1/-2", "above_valence_band_eV": 7.12, "below_conduction_band_eV": 0.96}, {"charges": "-2/-3", "above_valence_band_eV": 7.47, "below_conduction_band_eV": 0.61}], "capture_of_a_carrier": {"charge_before": -1, "captures": "hole", "zero_phonon_line_eV": 4.22, "relaxation_energy_eV": 1.62, "mean_phonon_energy_meV": 57, "huang_rhys_factor": 28.5, "classical_barrier_to_nonradiative_capture_eV": 1.05, "emission_peak_if_radiative_eV": 2.61, "emission_width_at_300_K_eV": 0.8}}}}, "formation_energy_from_the_elements_in_mid_gap": {"about": "The guest comes from its element at 0 K, and any atom that it replaces returns to its own, so no compound limits their chemical potentials. The Fermi level is in the middle of HSE06's gap, and each method has its own lowest charge there. The elements have r²SCAN's structures and magnetic orders in each method, but for weak moments and moves worth under 0.05 eV, and any change that r²SCAN found in a larger supercell is added in each. Unless it's noted otherwise, the r²SCAN and rev-vdW-DF2 values are VASP's, shifted by our DFT code's difference from it on single points in r²SCAN. The HSE06 value comes from the same code and supercells as its levels, with no dispersion forces. The rev-vdW-DF2 value comes from single points in VASP on r²SCAN's structures and spins, at each charge within 0.5 eV of the lowest in r²SCAN. HSE06's and rev-vdW-DF2's formation energies haven't been checked against measurements. HSE06's value rests on elemental Ru and Y, and a hybrid is poorly suited to a metal with partly filled d bands.", "r²SCAN": {"program": "VASP, shifted towards our DFT code", "charge": 0, "energy_eV": 9.59}, "HSE06": {"program": "our DFT code", "charge": 0, "energy_eV": 9.12, "by_charge_with_fermi_level_at_valence_band_top_eV": {"+2": 5.84, "+1": 6.82, "0": 9.12, "−1": 12.7, "−2": 18.09, "−3": 24.17}}, "rev-vdW-DF2": {"program": "VASP, shifted towards our DFT code", "charge": 0, "energy_eV": 9.66}, "agreement": {"on_the_sign": "they agree", "spread_eV": 0.54, "spread_as_percent_of_the_mean_size": 6}}, "explaining_quantities": {"about": "These are for the first supercell, and the charges that came out stable, except those whose energy is only an estimate. Each functional relaxes from the last one's structure, and stops once it's predicted to gain under 8 meV more (16 in r²SCAN, after its first step), so distances may be a few hundredths of an Å off its own minimum, or still the last one's. One k-point can split bonds that should be equal, by as much as 6% for a soft centre in a narrow gap, and so a splitting of that size doesn't show a real distortion. A guest's move off its site may be false too. Orbitals are Kohn–Sham ones at the supercell's one k-point, which misses the band edges, and count from that functional's own valence-band top with no correction for the cell's charge, so they aren't transition levels. The nearest atoms needn't all be bonded.", "host_band_edges_on_r²SCAN's_structure_with_the_mean_potentials_aligned": {"r²SCAN": {"valence_band_top_eV": 0.0, "conduction_band_bottom_eV": 5.12}, "HSE06": {"valence_band_top_eV": -0.83, "conduction_band_bottom_eV": 5.42}}, "host_static_permittivity_in_r²SCAN_principal_values": [11.2, 11.2, 11.2], "r²SCAN": {"moments_and_shares": "within VASP's atomic spheres", "nearest_atoms_of_the_replaced_atom_Å": {"O": [2.31, 2.31, 2.31, 2.31, 2.44, 2.44, 2.44, 2.44]}, "by_charge": {"+3": {"is_settled": false, "nearest_atoms_Å": {"O": [2.04, 2.05, 2.05, 2.05, 2.06, 2.07, 2.54, 2.67]}, "guest_off_its_site_Å": 0.26, "largest_move_of_a_host_atom_Å": 0.33, "the_cell's_moment_μB": 2, "moment_on_the_guest_μB": 1.39, "highest_filled_orbital": {"eV": -0.17, "percent_on_the_guest": 1}, "lowest_empty_orbital": {"eV": 0.21, "percent_on_the_guest": 65}}, "+2": {"no_atom_moved_in_this_functional": true, "nearest_atoms_Å": {"O": [2.11, 2.11, 2.23, 2.23, 2.29, 2.29]}, "guest_off_its_site_Å": 0.03, "largest_move_of_a_host_atom_Å": 0.2, "the_cell's_moment_μB": 1, "moment_on_the_guest_μB": 0.69, "highest_filled_orbital": {"eV": 0.21, "percent_on_the_guest": 68}, "lowest_empty_orbital": {"eV": 1.09, "percent_on_the_guest": 66}}, "+1": {"is_settled": false, "no_atom_moved_in_this_functional": true, "nearest_atoms_Å": {"O": [2.1, 2.11, 2.15, 2.66, 2.7]}, "guest_off_its_site_Å": 0.27, "largest_move_of_a_host_atom_Å": 0.26, "the_cell's_moment_μB": 0, "highest_filled_orbital": {"eV": 1.04, "percent_on_the_guest": 70}, "lowest_empty_orbital": {"eV": 2.33, "percent_on_the_guest": 70}}, "0": {"is_settled": false, "no_atom_moved_in_this_functional": true, "nearest_atoms_Å": {"O": [2.08, 2.09, 2.29, 2.35, 2.95], "Al": [2.94]}, "guest_off_its_site_Å": 0.44, "largest_move_of_a_host_atom_Å": 0.16, "the_cell's_moment_μB": 1, "moment_on_the_guest_μB": 0.86, "highest_filled_orbital": {"eV": 1.94, "percent_on_the_guest": 80}, "lowest_empty_orbital": {"eV": 3.45, "percent_on_the_guest": 84}}, "-1": {"no_atom_moved_in_this_functional": true, "nearest_atoms_Å": {"O": [2.35, 2.35, 2.36, 2.36, 2.51, 2.51, 2.53, 2.54]}, "guest_off_its_site_Å": 0.01, "largest_move_of_a_host_atom_Å": 0.09, "the_cell's_moment_μB": 4, "moment_on_the_guest_μB": 3.41, "highest_filled_orbital": {"eV": 2.79, "percent_on_the_guest": 91}, "lowest_empty_orbital": {"eV": 3.74, "percent_on_the_guest": 89}}, "-2": {"nearest_atoms_Å": {"O": [2.1, 2.1], "Y": [2.83, 2.83], "Al": [2.93, 2.93]}, "guest_off_its_site_Å": 0.94, "largest_move_of_a_host_atom_Å": 0.17, "the_cell's_moment_μB": 1, "moment_on_the_guest_μB": 0.95, "highest_filled_orbital": {"eV": 3.56, "percent_on_the_guest": 83}, "lowest_empty_orbital": {"eV": 4.65, "percent_on_the_guest": 91}}, "-3": {"nearest_atoms_Å": {"O": [2.18, 2.18], "Y": [2.69, 2.69], "Al": [2.88, 2.88]}, "guest_off_its_site_Å": 1.03, "largest_move_of_a_host_atom_Å": 0.22, "the_cell's_moment_μB": 0, "highest_filled_orbital": {"eV": 4.42, "percent_on_the_guest": 90}, "lowest_empty_orbital": {"eV": 5.45, "percent_on_the_guest": 1}}}}, "HSE06": {"moments_and_shares": "Hirshfeld's and Voronoi's, in our DFT code", "nearest_atoms_of_the_replaced_atom_Å": {"O": [2.3, 2.3, 2.31, 2.31, 2.44, 2.44, 2.44, 2.44]}, "by_charge": {"+2": {"nearest_atoms_Å": {"O": [1.94, 1.99, 2.0, 2.01, 2.03, 2.1, 2.9, 2.91]}, "guest_off_its_site_Å": 0.43, "largest_move_of_a_host_atom_Å": 0.48, "the_cell's_moment_μB": 1, "moment_on_the_guest_μB": 0.76, "highest_filled_orbital": {"eV": 0.09, "percent_on_the_guest": 38}, "lowest_empty_orbital": {"eV": 2.34, "percent_on_the_guest": 64}}, "+1": {"nearest_atoms_Å": {"O": [2.0, 2.01, 2.03, 2.03, 2.19, 2.21], "Al": [2.96, 2.97]}, "guest_off_its_site_Å": 0.49, "largest_move_of_a_host_atom_Å": 0.26, "the_cell's_moment_μB": 2, "moment_on_the_guest_μB": 1.58, "highest_filled_orbital": {"eV": 0.69, "percent_on_the_guest": 60}, "lowest_empty_orbital": {"eV": 3.23, "percent_on_the_guest": 71}}, "0": {"nearest_atoms_Å": {"O": [2.05, 2.06, 2.11, 2.28, 2.35], "Al": [2.95, 2.98]}, "guest_off_its_site_Å": 0.48, "largest_move_of_a_host_atom_Å": 0.16, "the_cell's_moment_μB": 1, "moment_on_the_guest_μB": 0.84, "highest_filled_orbital": {"eV": 1.7, "percent_on_the_guest": 68}, "lowest_empty_orbital": {"eV": 4.89, "percent_on_the_guest": 75}}, "-1": {"nearest_atoms_Å": {"O": [2.35, 2.35, 2.35, 2.35, 2.51, 2.51, 2.53, 2.53]}, "guest_off_its_site_Å": 0.01, "largest_move_of_a_host_atom_Å": 0.08, "the_cell's_moment_μB": 4, "moment_on_the_guest_μB": 3.35, "highest_filled_orbital": {"eV": 2.51, "percent_on_the_guest": 81}, "lowest_empty_orbital": {"eV": 5.36, "percent_on_the_guest": 80}}, "-2": {"nearest_atoms_Å": {"O": [2.09, 2.09], "Y": [2.81, 2.81], "Al": [2.91, 2.91]}, "guest_off_its_site_Å": 0.97, "largest_move_of_a_host_atom_Å": 0.17, "the_cell's_moment_μB": 1, "highest_filled_orbital": {"eV": 3.5, "percent_on_the_guest": 75}, "lowest_empty_orbital": {"eV": 6.31, "percent_on_the_guest": 76}}, "-3": {"nearest_atoms_Å": {"O": [2.16, 2.16], "Y": [2.66, 2.66], "Al": [2.85, 2.85]}, "guest_off_its_site_Å": 1.07, "largest_move_of_a_host_atom_Å": 0.21, "the_cell's_moment_μB": 0, "highest_filled_orbital": {"eV": 4.44, "percent_on_the_guest": 80}, "lowest_empty_orbital": {"eV": 6.61, "percent_on_the_guest": 0}}}}, "DD-RSH-CAM": {"moments_and_shares": "Hirshfeld's and Voronoi's, in our DFT code", "nearest_atoms_of_the_replaced_atom_Å": {"O": [2.3, 2.3, 2.3, 2.3, 2.46, 2.46, 2.46, 2.46]}, "by_charge": {"+3": {"nearest_atoms_Å": {"O": [1.87, 1.87, 1.91, 1.92, 2.0, 2.01], "Al": [2.97, 2.97]}, "guest_off_its_site_Å": 0.61, "largest_move_of_a_host_atom_Å": 0.63, "the_cell's_moment_μB": 2, "moment_on_the_guest_μB": 1.66, "highest_filled_orbital": {"eV": -0.01, "percent_on_the_guest": 0}, "lowest_empty_orbital": {"eV": 3.33, "percent_on_the_guest": 43}}, "+2": {"nearest_atoms_Å": {"O": [1.91, 1.97, 1.97, 1.99, 1.99, 2.07], "Al": [2.95, 2.96]}, "guest_off_its_site_Å": 0.54, "largest_move_of_a_host_atom_Å": 0.56, "the_cell's_moment_μB": 1, "moment_on_the_guest_μB": 0.84, "highest_filled_orbital": {"eV": 0.03, "percent_on_the_guest": 7}, "lowest_empty_orbital": {"eV": 4.41, "percent_on_the_guest": 55}}, "+1": {"nearest_atoms_Å": {"O": [1.98, 1.98, 2.01, 2.01, 2.21, 2.22], "Al": [2.96, 2.97]}, "guest_off_its_site_Å": 0.55, "largest_move_of_a_host_atom_Å": 0.27, "the_cell's_moment_μB": 2, "moment_on_the_guest_μB": 1.67, "highest_filled_orbital": {"eV": 0.44, "percent_on_the_guest": 49}, "lowest_empty_orbital": {"eV": 5.38, "percent_on_the_guest": 72}}, "0": {"nearest_atoms_Å": {"O": [2.09, 2.09, 2.15, 2.15, 2.5, 2.5, 2.64, 2.64]}, "guest_off_its_site_Å": 0.08, "largest_move_of_a_host_atom_Å": 0.2, "the_cell's_moment_μB": 3, "moment_on_the_guest_μB": 2.56, "highest_filled_orbital": {"eV": 1.12, "percent_on_the_guest": 72}, "lowest_empty_orbital": {"eV": 6.54, "percent_on_the_guest": 76}}, "-1": {"nearest_atoms_Å": {"O": [2.34, 2.34, 2.34, 2.34, 2.54, 2.54, 2.55, 2.55]}, "guest_off_its_site_Å": 0.01, "largest_move_of_a_host_atom_Å": 0.09, "the_cell's_moment_μB": 4, "moment_on_the_guest_μB": 3.44, "highest_filled_orbital": {"eV": 2.49, "percent_on_the_guest": 82}, "lowest_empty_orbital": {"eV": 7.71, "percent_on_the_guest": 78}}, "-2": {"nearest_atoms_Å": {"O": [2.09, 2.09], "Y": [2.82, 2.82], "Al": [2.91, 2.91]}, "guest_off_its_site_Å": 0.97, "largest_move_of_a_host_atom_Å": 0.18, "the_cell's_moment_μB": 1, "moment_on_the_guest_μB": 0.92, "highest_filled_orbital": {"eV": 3.72, "percent_on_the_guest": 76}, "lowest_empty_orbital": {"eV": 8.42, "percent_on_the_guest": 1}}, "-3": {"nearest_atoms_Å": {"O": [2.17, 2.17], "Y": [2.65, 2.65], "Al": [2.85, 2.85]}, "guest_off_its_site_Å": 1.08, "largest_move_of_a_host_atom_Å": 0.22, "the_cell's_moment_μB": 0, "highest_filled_orbital": {"eV": 4.62, "percent_on_the_guest": 65}, "lowest_empty_orbital": {"eV": 8.43, "percent_on_the_guest": 0}}}}}, "structure": {"host": {"relaxed_in": "r²SCAN", "relaxed_by": "our DFT code", "cell": {"a": 12.01}, "sites": [["Y", "24c", 0.125, 0, 0.25], ["Al", "16a", 0, 0, 0], ["Al", "24d", 0.375, 0, 0.25], ["O", "96h", 0.0307, 0.0504, 0.649]], "starting_structure": "a measured one from the Crystallography Open Database"}, "defect_in_r²SCAN": {"supercell_vectors_Å": [[6.005, 6.005, -6.005], [6.005, 6.005, 6.005], [6.005, -6.005, -6.005]], "the_16_nearest_atoms_from_the_guest_by_charge_Å": {"+3, not settled": [["O", 0.3, 0.25, 2.0], ["O", -0.29, 2.01, 0.23], ["O", -1.68, -0.68, 0.97], ["O", -1.59, 0.39, -1.24], ["O", 1.62, -1.2, 0.39], ["O", 1.67, 0.99, -0.73], ["O", -0.29, -2.46, -0.56], ["O", 0.31, -0.54, -2.6], ["Al", -2.96, -0.17, -0.19], ["Al", 2.97, -0.14, -0.21], ["Al", -1.54, -0.17, 2.86], ["Al", 1.56, 2.89, -0.21], ["Al", 1.56, 1.38, 2.77], ["Al", -1.54, 2.8, 1.35], ["Al", 1.46, -3.19, -0.22], ["Al", -1.44, -0.19, -3.25]], "+2": [["O", -1.7, 0.56, -1.12], ["O", 1.71, 1.09, -0.59], ["O", 1.71, -1.13, 0.57], ["O", -1.72, -0.61, 1.11], ["O", -0.27, 2.18, 0.36], ["O", 0.27, 0.36, 2.18], ["O", -0.28, -2.23, -0.39], ["O", 0.27, -0.39, -2.24], ["Al", -2.98, -0.03, -0.01], ["Al", 2.98, -0.02, -0.01], ["Al", 1.51, 2.98, -0.01], ["Al", -1.51, -0.02, 2.99], ["Al", -1.49, -0.02, -3.02], ["Al", 1.5, -3.02, -0.02], ["Al", -1.5, 2.92, 1.49], ["Al", 1.5, 1.49, 2.92]], "+1, not settled": [["O", -0.25, -2.07, -0.26], ["O", 0.25, -0.25, -2.08], ["O", -1.68, -0.47, 1.24], ["O", 1.67, 1.25, -0.48], ["O", 1.74, -0.98, 0.79], ["O", -1.73, 0.8, -0.98], ["O", 0.28, 0.57, 2.58], ["O", -0.28, 2.63, 0.56], ["Al", -2.94, 0.2, 0.17], ["Al", 2.95, 0.18, 0.19], ["Al", 1.53, -2.81, 0.18], ["Al", -1.53, 0.2, -2.82], ["Al", -1.52, -2.77, -1.35], ["Al", 1.51, -1.34, -2.78], ["Al", -1.45, 0.2, 3.17], ["Al", 1.45, 3.2, 0.19]], "0, not settled": [["O", 0.27, 0.15, 2.05], ["O", -0.3, 2.06, 0.13], ["O", 1.73, 0.89, -0.87], ["O", -1.75, -0.86, 0.87], ["O", 1.71, -1.48, 0.32], ["O", -1.76, 0.34, -1.51], ["Al", 2.9, -0.33, -0.31], ["O", 0.28, -0.69, -2.86], ["Al", -2.93, -0.3, -0.34], ["O", -0.31, -2.87, -0.7], ["Al", 1.5, 2.71, -0.31], ["Al", -1.53, -0.3, 2.69], ["Al", 1.53, 1.23, 2.69], ["Al", -1.56, 2.7, 1.22], ["O", 2.11, 2.35, 1.47], ["O", -2.15, 1.48, 2.34]], "-1": [["O", -1.9, -0.63, 1.24], ["O", -1.9, 0.61, -1.25], ["O", 1.9, 1.24, -0.63], ["O", 1.9, -1.25, 0.62], ["O", -0.27, 2.46, 0.39], ["O", 0.28, 0.39, 2.46], ["O", 0.28, -0.4, -2.49], ["O", -0.28, -2.49, -0.4], ["Al", -2.97, -0.01, -0.01], ["Al", 2.97, -0.01, -0.01], ["Al", -1.49, 0.0, 2.99], ["Al", 1.5, 2.99, 0.0], ["Al", -1.49, -0.02, -3.0], ["Al", 1.49, -3.0, -0.02], ["Y", -1.48, 2.95, -1.49], ["Y", 1.48, -1.49, 2.95]], "-2": [["O", 2.0, -0.64, -0.09], ["O", -2.0, 0.09, 0.64], ["O", -0.21, -1.82, -1.09], ["O", 0.21, 1.09, 1.82], ["Y", 1.46, -0.84, 2.28], ["Y", -1.46, -2.28, 0.84], ["Al", 1.55, -2.39, -0.68], ["Al", -1.55, 0.68, 2.39], ["O", -1.98, 1.34, -1.97], ["O", 1.98, 1.97, -1.34], ["Al", 2.96, 0.7, -0.7], ["Al", -2.96, 0.7, -0.7], ["O", 0.94, -2.79, 1.1], ["O", -0.94, -1.1, 2.79], ["O", 0.28, 0.28, -3.22], ["O", -0.28, 3.22, -0.28]], "-3": [["O", 2.05, -0.61, -0.16], ["O", -2.05, 0.15, 0.61], ["O", 0.19, 1.21, 1.8], ["O", -0.19, -1.8, -1.21], ["Y", 1.4, -0.77, 2.16], ["Y", -1.4, -2.17, 0.77], ["Al", -1.54, 0.74, 2.32], ["Al", 1.54, -2.32, -0.74], ["O", 0.95, -2.78, 1.02], ["O", -0.95, -1.03, 2.78], ["Al", -2.94, 0.76, -0.75], ["Al", 2.94, 0.75, -0.76], ["O", -1.98, 1.41, -2.04], ["O", 1.98, 2.04, -1.41], ["O", -0.29, 3.32, -0.35], ["O", 0.29, 0.35, -3.32]]}}}, "notes": {"on all the methods": ["Charges from +3 to −3 were calculated, in a supercell of 80 atoms whose images lie 10.4 Å apart. There, at one mean-value k-point, away from Γ, VASP relaxed 112 defect structures with PBEsol, and then, with r²SCAN, the best at each charge that the defect held. A relaxation stops, often at its first step in the second functional, once it is predicted to gain under 4 meV more in the first or 8 meV in the second (16 after its first step), and that gain is counted. One that runs out of steps may have up to 50 meV left. The size correction (after Kumagai and Oba) uses a static permittivity of 11.2. Of the structures in PBEsol, 52 began from random distortions, at charges of +3, +2, +1, 0, −1, −2 and −3. Where PBEsol left other forms near the best there, the lowest few were relaxed in r²SCAN too. Last, 14 in PBEsol began from the best structure of a nearby charge. That stage, with its finds carried to nearby charges, lowered the first supercell's own state by 0.06 eV at +3. Since the first supercell's size can decide between close structures, two more of them, at a charge of +2, were relaxed in r²SCAN in a larger one too. No clearly lower state came of that.", "Only the nearest neighbours are listed, so longer bonds may be left out.", "Every value leaves out spin–orbit coupling, which in r²SCAN hardly changes the host's gap.", "The host was relaxed with its symmetry kept. On a coarser k-mesh that both codes took, VASP's gap with the supercell's PAW files differs from our DFT code's in HSE06 by +0.012 eV (+0.2%).", "DD-RSH-CAM's share of exact exchange comes from the electronic permittivity in r²SCAN, and wasn't made self-consistent. Fitted to the screening in the random-phase approximation on r²SCAN's bands, its inverse range is 1.45 Å⁻¹.", "The search can still miss a lower structure. In 91 settled defects of a random sample, twelve further random starting structures at each charge that they held lowered the least energy at some Fermi level by over 0.1 eV in 11, in r²SCAN's first supercell. The median of those falls was 0.4 eV (17% of the gap), and the largest 1.9 eV. Counting unstable charges too, 27 of 424 states fell by over 0.1 eV. This record's values include no such further random structures.", "At a charge of +3, the stage with random starts replaced the search's earlier state, for a gain of under 0.5 eV. That earlier state didn't go on to any larger supercell or hybrid, where it could be the lower. ", "To scale any error here, 0.1 eV is 1.6% of this crystal's gap in HSE06. The tests and other runs of ours that the methods' notes cite mostly used earlier builds of the programs."], "on r²SCAN": ["Aligned by the mean electrostatic potential, HSE06's valence-band top lies 0.83 eV below r²SCAN's, and its conduction-band bottom 0.31 eV above r²SCAN's, whose gap is 5.12 eV with the supercell's settings. Unless it is said below, a deep level stays put while those edges move, so its depth changes by that edge's shift.", "With r²SCAN, VASP also relaxed the states that are stable or nearly so in a larger supercell, of 160 atoms whose images lie 12.0 Å apart, and corrected them likewise. That changed their energies by −0.14 eV at +3, −0.07 eV at +2, −0.05 eV at +1, 0.00 eV at 0, −0.01 eV at −1, −0.08 eV at −2 and −0.13 eV at −3. The results include those changes, while the structures and the relaxation that follows a capture are the first cell's. Any other charge takes the change of the nearest one that was repeated. Counting from the valence-band top, the first cell alone gave (+3/+2) at 0.27 eV; (+2/+1) at 1.33 eV; (+1/0) at 2.49 eV; (0/−1) at 3.73 eV; (−1/−2) at 5.54 eV; (−2/−3) at 6.08 eV.", "At a charge of −1, with four unpaired electrons and 87% of the atoms' spin on one Ru, it has 8 O at 2.35 to 2.54 Å, where Y had 8 O at 2.31 to 2.44 Å. At a charge of 0, with one unpaired electron and 88% of the atoms' spin on one Ru, it has 6 O at 2.08 to 2.35 Å, where Y had 8 O at 2.31 to 2.44 Å (of which 2 O are now 2.96 Å away), and lies 0.4 Å off the site. At a charge of +1, it has 6 O at 2.10 to 2.15 Å, where Y had 8 O at 2.31 to 2.44 Å (of which 2 O are now 2.66 to 2.70 Å away), and lies 0.3 Å off the site.", "At a charge of +1 the defect can capture an electron from the conduction-band bottom, which frees 3.72 eV. The atoms then move, by 2.5 amu^½ Å in mass-weighted distance, and give 1.24 eV to phonons, so the emission peaks at 2.48 eV. Of that relaxation, 0.41 eV is the correction for the cell's size, mostly for the ions' polarisation beyond it. The motion and its forces are only those within the cell. By the forces that set off that motion, the phonons' mean energy is 63 meV, and so the Huang–Rhys factor is 20. That makes the band 0.66 eV wide at half its height in the cold, and 0.72 eV at 300 K. The two states' parabolas cross 1.2 eV up, which is the classical barrier to capture without light. Any error in HSE06's gap passes into these energies. Stiff modes rule the phonons' mean energy, so the Huang–Rhys factor is a lower bound. This isn't the light of a transition within Ru's own d or f shells, which wasn't calculated. The electron is taken from its band's edge, though by this method it first traps itself in this crystal, by perhaps 0.25 eV, which would lower the zero-phonon line by as much. In our tests of an earlier version of this method in GaN, emission peaks were 0.15 to 0.9 eV too low, or 4 to 26% of its gap.", "Where Ru has a partly filled d or f shell, its levels are less sure, since r²SCAN misplaces such a shell. The spin isn't settled, since in the first supercell, with no unpaired electrons the charge of +3 lies only about 0.06 eV higher than with two; and with two unpaired electrons the charge of +1 lies only about 0.02 eV higher than with none; and with three unpaired electrons the charge of 0 lies only about 0.03 eV higher than with one. That near the conduction-band bottom, and at so high a charge, (−2/−3) may not lie in the gap at all, given the error of the correction for the cell's size.", "O₂ is taken as no richer than at 1000 K and 1 bar, and all else is at 0 K. With the Fermi level less than 0.84 eV above the valence-band top, or less than 0.55 eV below the conduction-band bottom, its energy is below zero, so it would form until it had pushed the Fermi level back.", "The size correction reaches 1.8 eV in the first supercell, so the energy at a charge of +3 and −3 is less sure. The level (+3/+2) lies inside r²SCAN's own valence band, and would leave the gap if it moved with that edge to HSE06's. The level (−2/−3) lies inside r²SCAN's own conduction band, and would leave the gap if it moved with that edge to HSE06's. By this method, the last hole at a charge of +3 is bound hardly more deeply, if at all, than one that traps itself in the perfect crystal, which gains 0.66 eV with its self-interaction avoided. So it may belong or pass to the host, and that charge may not be stable. By this method, the last electron at a charge of −3 is bound hardly more deeply, if at all, than one that traps itself in the perfect crystal, which gains perhaps 0.25 eV with its self-interaction avoided. So it may belong or pass to the host, and that charge may not be stable. Its structure at a charge of +3 and +2 isn't described here, and may differ by bonds that are broken or made. HSE06 often makes so wide a gap too narrow, by a few tenths of an eV or, in the widest, by over 2 eV, so levels may lie further from one edge or both than is given, and one just inside the true gap may be missed. The edges' error also passes into the formation energies of charged states, and of those with a shallow or localised carrier.", "The chemical potentials rest on energies at 0 K in r²SCAN, by our DFT code, of the elements, the host and any competing phases, each relaxed within its symmetry and searched for lower magnetic states in small cells. Those phases were picked from lists of known and predicted crystals by earlier calculations and learned potentials' estimates, so one may have been missed. Unmeasured cells that seem to be only the host with a little of the guest weren't counted."], "on HSE06": ["Our DFT code then relaxed the perfect cell and 13 of the defect's structures in HSE06, on the same lattice. The perfect cell's atoms moved by up to 0.01 Å, which gained 0.02 eV, and the defect's structures were given the same moves beforehand. The valence-band top and the gap of 6.28 eV are HSE06's by our DFT code for the crystal's own cell, whose atoms were relaxed likewise, but on a k-mesh and with its symmetry kept. That widened the gap by 0.03 eV.", "At each structure's end our DFT code searched for a lower electronic state, with the net spin free. The atoms were held in that search, so it can miss a state that is lower only once they have moved. For the states that count it found none more than 0.03 eV lower.", "At a charge of +2 the defect was also relaxed from the structure and spin that it has in DD-RSH-CAM, which gave the state that counts, whose gain on relaxing is from there. At a charge of 0 the defect was also relaxed from the structure and spin that it has in DD-RSH-CAM, which gave no clearly lower state that it holds tightly.", "With r²SCAN, VASP also relaxed the states that are stable or nearly so in a larger supercell, of 160 atoms whose images lie 12.0 Å apart, and corrected them likewise. That changed their energies by −0.14 eV at +3, −0.07 eV at +2, −0.05 eV at +1, 0.00 eV at 0, −0.01 eV at −1, −0.08 eV at −2 and −0.13 eV at −3. HSE06 wasn't run in that cell, and its energies at those charges are given the same changes. Any other charge takes the change of the nearest one that was repeated.", "As the Fermi level rises through the gap, the defect's charge goes from +2 to +1, then 0, then −1, then −2, then −3. (+2/+1) lies 0.98 eV above the valence-band top and 5.31 eV below the conduction-band bottom. (+1/0) lies 2.30 eV above the valence-band top and 3.98 eV below the conduction-band bottom. (0/−1) lies 3.58 eV above the valence-band top and 2.70 eV below the conduction-band bottom. (−1/−2) lies 5.39 eV above the valence-band top and 0.90 eV below the conduction-band bottom. (−2/−3) lies 6.09 eV above the valence-band top and 0.20 eV below the conduction-band bottom.", "Counting from the valence-band top, the study from r²SCAN's energies, in HSE06's gap of 6.25 eV on r²SCAN's structure, has (+3/+2) at 0.34 eV; (+2/+1) at 1.35 eV; (+1/0) at 2.53 eV; (0/−1) at 3.72 eV; (−1/−2) at 5.47 eV; (−2/−3) at 6.03 eV.", "At a charge of −1, with four unpaired electrons and 84% of the atoms' spin on one Ru, it has 8 O at 2.35 to 2.53 Å, where Y had 8 O at 2.30 to 2.44 Å. At a charge of 0, with one unpaired electron and 85% of the atoms' spin on one Ru, it has 6 O at 2.05 to 2.35 Å, where Y had 8 O at 2.30 to 2.44 Å (of which 2 O are now 2.99 Å away), and lies 0.5 Å off the site. At a charge of +1, with two unpaired electrons and 79% of the atoms' spin on one Ru, it has 6 O at 2.00 to 2.21 Å, where Y had 8 O at 2.30 to 2.44 Å (of which 2 O are now 3.00 Å away), and lies 0.5 Å off the site.", "The defect's own relaxation in HSE06 gained 0.16 eV at +3, 0.10 eV at +2, 0.03 eV at +1, 0.01 eV at 0, 0.00 eV at −1, 0.02 eV at −2 and 0.03 eV at −3.", "At a charge of +1 the defect can capture an electron from the conduction-band bottom, which frees 3.98 eV. The atoms then move, by 1.3 amu^½ Å in mass-weighted distance, and give 0.98 eV to phonons, so the emission peaks at 3.01 eV. Of that relaxation, 0.43 eV is the correction for the cell's size, mostly for the ions' polarisation beyond it. The motion and its forces are only those within the cell. By the forces that set off that motion, the phonons' mean energy is 79 meV, and so the Huang–Rhys factor is 12. That makes the band 0.65 eV wide at half its height in the cold, and 0.68 eV at 300 K. The two states' parabolas cross 2.3 eV up, which is the classical barrier to capture without light. Any error in HSE06's gap passes into these energies. Stiff modes rule the phonons' mean energy, so the Huang–Rhys factor is a lower bound. This isn't the light of a transition within Ru's own d or f shells, which wasn't calculated. This hybrid's light, as it's calculated here, wasn't checked against measurement.", "Where Ru has a partly filled d or f shell, its levels are less sure, since its starting structures and spins come from semilocal functionals, and a hybrid too can misplace such a shell. That near the conduction-band bottom, and at so high a charge, (−2/−3) may not lie in the gap at all, given the error of the correction for the cell's size.", "In the study in r²SCAN, the last electron at a charge of −3 is bound hardly more deeply, if at all, than one that traps itself in the perfect crystal, which gains perhaps 0.25 eV with its self-interaction avoided. So it may belong or pass to the host, and that charge may not be stable. HSE06 often makes so wide a gap too narrow, by a few tenths of an eV or, in the widest, by over 2 eV, so levels may lie further from one edge or both than is given, and one just inside the true gap may be missed."], "on DD-RSH-CAM": ["Our DFT code then relaxed the perfect cell and twelve of the defect's structures in DD-RSH-CAM, on the same lattice. The perfect cell's atoms moved by up to 0.02 Å, which gained 0.08 eV, and the defect's structures were given the same moves beforehand. The valence-band top and the gap of 8.08 eV are DD-RSH-CAM's by our DFT code for the crystal's own cell, whose atoms were relaxed likewise, but on a k-mesh and with its symmetry kept. That widened the gap by 0.01 eV. DD-RSH-CAM's share of exact exchange falls from 100% at short range to 29% at long range, which is the inverse of the crystal's electronic permittivity, and is half way between at 0.3 Å.", "At each structure's end our DFT code searched for a lower electronic state, with the net spin free. The atoms were held in that search, so it can miss a state that is lower only once they have moved. For the states that count it found none more than 0.03 eV lower.", "At a charge of +2 the defect was also relaxed from the structure and spin that it has in HSE06, which gave no clearly lower state that it holds tightly.", "With r²SCAN, VASP also relaxed the states that are stable or nearly so in a larger supercell, of 160 atoms whose images lie 12.0 Å apart, and corrected them likewise. That changed their energies by −0.14 eV at +3, −0.07 eV at +2, −0.05 eV at +1, 0.00 eV at 0, −0.01 eV at −1, −0.08 eV at −2 and −0.13 eV at −3. DD-RSH-CAM wasn't run in that cell, and its energies at those charges are given the same changes. Any other charge takes the change of the nearest one that was repeated.", "As the Fermi level rises through the gap, the defect's charge goes from +3 to +2, then +1, then 0, then −1, then −2, then −3. (+3/+2) lies 0.79 eV above the valence-band top and 7.29 eV below the conduction-band bottom. (+2/+1) lies 1.62 eV above the valence-band top and 6.46 eV below the conduction-band bottom. (+1/0) lies 3.15 eV above the valence-band top and 4.93 eV below the conduction-band bottom. (0/−1) lies 4.22 eV above the valence-band top and 3.85 eV below the conduction-band bottom. (−1/−2) lies 7.12 eV above the valence-band top and 0.96 eV below the conduction-band bottom. (−2/−3) lies 7.47 eV above the valence-band top and 0.61 eV below the conduction-band bottom.", "Counting from the valence-band top, the study from r²SCAN's energies, in HSE06's gap of 6.3 eV, has (+3/+2) at 0.34 eV; (+2/+1) at 1.35 eV; (+1/0) at 2.53 eV; (0/−1) at 3.72 eV; (−1/−2) at 5.47 eV; (−2/−3) at 6.03 eV. That puts (+3/+2) 5.91 eV, (+2/+1) 4.90 eV, (+1/0) 3.72 eV, (0/−1) 2.53 eV, (−1/−2) 0.78 eV and (−2/−3) 0.23 eV below HSE06's conduction-band bottom.", "At a charge of −1, with four unpaired electrons and 86% of the atoms' spin on one Ru, it has 8 O at 2.34 to 2.55 Å, where Y had 8 O at 2.30 to 2.46 Å. At a charge of 0, with three unpaired electrons and 85% of the atoms' spin on one Ru, it has 8 O at 2.09 to 2.64 Å, where Y had 8 O at 2.30 to 2.46 Å. At a charge of +1, with two unpaired electrons and 84% of the atoms' spin on one Ru, it has 6 O at 1.98 to 2.22 Å, where Y had 8 O at 2.30 to 2.46 Å (of which 2 O are now 3.10 Å away), and lies 0.5 Å off the site.", "The defect's own relaxation in DD-RSH-CAM gained 0.59 eV at +3, 0.63 eV at +2, 0.13 eV at +1, 0.02 eV at 0, 0.01 eV at −1, 0.04 eV at −2 and 0.05 eV at −3.", "At a charge of −1 the defect can capture a hole from the valence-band top, which frees 4.22 eV. The atoms then move, by 2.4 amu^½ Å in mass-weighted distance, and give 1.62 eV to phonons, so the emission peaks at 2.61 eV. Of that relaxation, 0.43 eV is the correction for the cell's size, mostly for the ions' polarisation beyond it. The motion and its forces are only those within the cell. By the forces that set off that motion, the phonons' mean energy is 57 meV, and so the Huang–Rhys factor is 29. That makes the band 0.71 eV wide at half its height in the cold, and 0.80 eV at 300 K. The two states' parabolas cross 1.1 eV up, which is the classical barrier to capture without light. Any error in DD-RSH-CAM's gap passes into these energies. Stiff modes rule the phonons' mean energy, so the Huang–Rhys factor is a lower bound. This isn't the light of a transition within Ru's own d or f shells, which wasn't calculated. This hybrid's light, as it's calculated here, wasn't checked against measurement.", "Where Ru has a partly filled d or f shell, its levels are less sure, since its starting structures and spins come from semilocal functionals, and a hybrid too can misplace such a shell.", "In the study in r²SCAN, the last hole at a charge of +3 is bound hardly more deeply, if at all, than one that traps itself in the perfect crystal, which gains 0.66 eV with its self-interaction avoided. So it may belong or pass to the host, and that charge may not be stable. In the study in r²SCAN, the last electron at a charge of −3 is bound hardly more deeply, if at all, than one that traps itself in the perfect crystal, which gains perhaps 0.25 eV with its self-interaction avoided. So it may belong or pass to the host, and that charge may not be stable. In our tests on oxides of Zn, Cd or main-group metals, DD-RSH-CAM's gap was usually wider than the measured one, in nine of them by 0.7 eV on average. So this gap may be too wide, and levels may lie nearer one edge or both than is given.", "No charge more positive than +3 was calculated, though it may reach one, so a level may be missing, and the formation energy too high."]}, "run_times": ["HSE06 single point, with a search for lower states, in our DFT code, 2 runs (80 atoms): 205 to 1,097 s each on 8 vCPUs (AMD EPYC, Intel Xeon).", "HSE06 relaxation, with a search for lower states, in our DFT code, 15 runs (80 atoms): 130 to 4,593 s each on 8 vCPUs (AMD EPYC, Intel Xeon).", "HSE06 band edges of the host in our DFT code (80 atoms): 66 s on 16 vCPUs (AMD EPYC).", "HSE06 relaxation of the host's own cell in our DFT code (80 atoms): 94 s on 8 vCPUs (AMD EPYC).", "HSE06 band edges of the host in our DFT code (80 atoms): 434 s on 8 vCPUs (Intel Xeon).", "DD-RSH-CAM single point, with a search for lower states, in our DFT code, 2 runs (80 atoms): 325 to 2,292 s each on 8 vCPUs (AMD EPYC, Intel Xeon).", "DD-RSH-CAM relaxation, with a search for lower states, in our DFT code, 13 runs (80 atoms): 237 to 13,056 s each on 8 vCPUs (AMD EPYC, Intel Xeon).", "DD-RSH-CAM band edges of the host in our DFT code (80 atoms): 80 s on 16 vCPUs (AMD EPYC).", "DD-RSH-CAM relaxation of the host's own cell in our DFT code (80 atoms): 570 s on 8 vCPUs (Intel Xeon).", "DD-RSH-CAM band edges of the host in our DFT code (80 atoms): 540 s on 8 vCPUs (Intel Xeon).", "HSE06 single point of a reference in our DFT code, 2 runs (2 atoms): 32 to 45 s each on 8 vCPUs (AMD EPYC).", "r²SCAN single point, with a search for lower states, in our DFT code, 8 runs (80 atoms): 51 to 308 s each on 8 vCPUs (AMD EPYC, Intel Xeon).", "r²SCAN single point of a reference in our DFT code, 2 runs (2 atoms): 10 to 11 s each on 8 vCPUs (AMD EPYC, Intel Xeon).", "G₀W₀ of the host in our DFT code (80 atoms): 156 s on 16 vCPUs (Intel Xeon).", "G₀W₀ of a doped supercell in our DFT code, 2 runs (80 atoms): 95 to 240 s each on 16 vCPUs (AMD EPYC, Intel Xeon)."]}